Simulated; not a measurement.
{"property": "hyperfine couplings of a paramagnetic defect, as ESR and ENDOR would see them", "host": "orthorhombic Si₂N₂O", "formula": "Si2N2O", "defect": "F on a site of O next to F on a site of O", "symbol": "F_O–F_O", "charge": -1, "spin_S": "1/2", "method": "Every coupling is calculated by DFT, and not measured, in the plane-wave PAW program VASP 6.6.1 (a patched build), with the tensors as in Szász, Hornos, Marsman and Gali (Phys. Rev. B 88, 075202). Each is under its method's name: the screened hybrid HSE06; DD-PBE0, an unscreened hybrid with a share of 1/ε∞ = 0.311 of exact exchange (with ε∞ from r²SCAN in our DFT code); the meta-GGA r²SCAN; or the GGA PBEsol. With less exact exchange a trapped carrier tends to spread further. The cell has 160 sites, on r²SCAN's lattice from our DFT code, with the Γ point alone, a cutoff of 400 eV and the PAW files F, N, O and Si_GW. The starting structure and the spin came from an earlier search over sites, shapes and spins, in r²SCAN and HSE06 in our DFT code. HSE06 relaxed it at that spin, aiming at forces under 0.05 eV/Å. Each method was then made self-consistent at that one structure and spin, from HSE06's orbitals. The contact term includes VASP's perturbative term for the core's polarisation at F, N and O, which VASP finds with a GGA's potential in every method. It leaves out the frozen core's polarisation at Si. The calculation is scalar-relativistic, with no spin–orbit coupling, and so has no g shift and no orbital term. It has no vibrations either. Nuclear spins, moments and abundances are from EasySpin's table, after Stone (IAEA INDC(NDS)-0658 and 0650).", "lab_check": "For nuclei other than transition-metal guests' own, the method passed its check against 73 measured couplings of 45 centres: HSE06's median error in a coupling's size was 7%, with 65 within 30%. DD-PBE0's was 7%, r²SCAN's 10% and PBEsol's 19%. HSE06's median error in 16 measured quadrupole couplings' sizes was 8%, and 58 of 71 centres had the point group of their source's model. Signs weren't checked, and many of the measured values were read from abstracts or from others' tables. Another 8 measured centres have no finished calculation.", "known_error": "In tests in HSE06 on a few centres, the largest coupling of the atom with the most spin changed by up to 7% in a cell twice as large (5 centres, in SiC, AlN, Si₃N₄ and HfO₂), by up to 3% with a higher cutoff and finer grids (9 centres), and by under 1% when relaxed further (10). In the first two of those tests, weaker couplings changed by up to 11% and 6%. All of those were at the Γ point. For five more centres in smaller cells of InGaZnO₄, In₂O₃ and ZnO, three of them at a mean-value point, the higher cutoff and finer grids changed none by over 4%. In narrower gaps the spin reaches further, and the errors are larger: for Se⁺ in Si, in PBEsol, 512 sites on a mesh changed the nearest Si's coupling by about 20%, and a weaker one by over a factor of two. Each PAW file was tested on a few small radicals or free ions, against all-electron X2C in PySCF in the same functional, with the coupling's operator by our own code. Each isotope below has VASP's error in a for the worst test with s-like spin, and for the worst with pure p or d spin, whose a comes from polarisation alone, where there was such a test. Those errors are percentages of the all-electron HSE06 value, and a positive one lies on the side away from zero. With p or d spin, much of r²SCAN's and PBEsol's difference from HSE06 in a is this error in the core's treatment, so b and the atoms' spins compare the functionals more fairly. The field gradients weren't tested in that way. Quadrupole couplings of B, Zn, Ga, Ge and In may be somewhat off. Searching 61 defects again, with three times the random moves, found a lower state at 7 of their 183 stable charges (4%).", "definitions": "Couplings are for H = S·A·I, with the state's whole spin S, and include the sign of the isotope's magnetic moment. The isotropic part a is the contact term. The axial part b is half of the dipolar principal value of largest size, so an axial tensor has a + 2b along its axis and a − b across it. At g = 2, 28.0 MHz splits a line by 1 mT. Vzz is the electric field gradient's principal value of largest size, and η is |Vxx − Vyy|/|Vzz|. In the methods other than HSE06, b and Vzz are from the principal values whose axes lie nearest to HSE06's. An atom's spin is the net spin, in electrons, of all the space that is nearer to it than to any other atom, so a vacancy's is shared among its neighbours. The parts by angular momentum are those within its PAW sphere, which misses much of a diffuse orbital and can take in some of a neighbour's. Places are in Å from the defect's middle. They and the axes are in the Cartesian frame of the primitive cell below. A small v is a vacancy.", "notes": ["In the search this charge was never the lowest, at any Fermi level in the gap, so it would be seen only out of equilibrium, as after light or irradiation."], "structure_in_HSE06": {"in_words": "One F lies between the sites, with 2 Si at 1.89 to 1.92 Å and 1 F at 2.22 Å. One F lies between the sites, with 2 Si at 1.91 to 1.92 Å and 1 F at 2.22 Å. A 2-fold site of O is empty, 3.71 Å from the F and 4.20 Å from the F. A 2-fold site of O is empty, 1.27 Å from the F and 1.14 Å from the F. The two empty sites are 3.36 Å apart. Those two atoms are 2.22 Å apart. Of the host's other atoms, these have drawn together: Si–Si from 3.14 to 2.58 Å and Si–Si from 3.14 to 2.60 Å.", "atoms_as_element_x_y_z_spin": ["F -0.01 1.36 -0.27 0.09", "F 0.00 0.25 1.66 0.09", "Si -1.29 0.08 0.26 0.26", "Si 1.31 0.06 0.26 0.26", "Si -1.28 -1.60 -2.16 0.02", "Si 1.30 -1.60 -2.16 0.02"]}, "spin_on_all_atoms_by_element": {"HSE06": {"F": 0.18, "N": 0.2, "O": 0.01, "Si": 0.61}, "DD-PBE0": {"F": 0.18, "N": 0.2, "O": 0.01, "Si": 0.61}, "r²SCAN": {"F": 0.18, "N": 0.2, "O": 0.01, "Si": 0.61}, "PBEsol": {"F": 0.17, "N": 0.22, "O": 0.01, "Si": 0.59}}, "isotopes": {"¹⁹F": {"I": "1/2", "γ/2π_MHz/T": 40.078, "natural_abundance_percent": 100.0, "tests_on_radicals": {"with s-like spin": {"all_electron_a_in_HSE06_MHz": 999, "VASP's_error_percent": {"HSE06": -1, "r²SCAN": 7, "PBEsol": 0}}, "with pure p spin": {"all_electron_a_in_HSE06_MHz": 153, "VASP's_error_percent": {"HSE06": 32, "r²SCAN": 205, "PBEsol": 59}}, "VASP's_error_in_b_in_HSE06_percent": 1}}, "²⁹Si": {"I": "1/2", "γ/2π_MHz/T": -8.465, "natural_abundance_percent": 4.6832, "tests_on_radicals": {"with s-like spin": {"all_electron_a_in_HSE06_MHz": -416, "VASP's_error_percent": {"HSE06": 1, "r²SCAN": -5, "PBEsol": 2}}, "with pure p spin": {"all_electron_a_in_HSE06_MHz": -145, "VASP's_error_percent": {"HSE06": 3, "r²SCAN": -15, "PBEsol": 8}}, "VASP's_error_in_b_in_HSE06_percent": -1}}, "¹⁴N": {"I": "1", "γ/2π_MHz/T": 3.078, "Q_barn": 0.02044, "natural_abundance_percent": 99.632, "tests_on_radicals": {"with s-like spin": {"all_electron_a_in_HSE06_MHz": 127, "VASP's_error_percent": {"HSE06": 2, "r²SCAN": 13, "PBEsol": 5}}, "with pure p spin": {"all_electron_a_in_HSE06_MHz": 26.2, "VASP's_error_percent": {"HSE06": 6, "r²SCAN": 67, "PBEsol": 22}}, "VASP's_error_in_b_in_HSE06_percent": 3}}, "¹⁷O": {"I": "5/2", "γ/2π_MHz/T": -5.774, "Q_barn": -0.0256, "natural_abundance_percent": 0.038, "tests_on_radicals": {"with s-like spin": {"all_electron_a_in_HSE06_MHz": -275, "VASP's_error_percent": {"HSE06": 3, "r²SCAN": 15, "PBEsol": 6}}, "with pure p spin": {"all_electron_a_in_HSE06_MHz": -58.8, "VASP's_error_percent": {"HSE06": 5, "r²SCAN": 69, "PBEsol": 19}}, "VASP's_error_in_b_in_HSE06_percent": 2}}}, "about_the_shells": "No symmetry was imposed on the runs. The approximate point group has those of the crystal's operations that keep the nearby atoms within 0.07 Å (0.2 Å in a flexible network, if its bonds match), and the main spins and their couplings within 15%, in HSE06 or on a mesh if one was run. Spins and tensors are averaged over it, since the supercell and its k-point often have less symmetry than the defect. Where they split like nuclei by more than that, the group found is too low. A shell is the nuclei of one element that lie about as far from the defect's middle and whose principal values match within about 5% of the largest, by symmetry or by chance. Its values are their mean, and its place, neighbours and axis are those of one of them. Only the defect's own atoms, those with the most spin and the most strongly coupled are given, and none that lies nearly as close to the defect's image in the next cell. The values are for one frozen structure, whose spin can be gathered on fewer atoms than ESR finds. A real centre that hops or tunnels between like distortions shows their average, and one on another of the host's sites may differ.", "approximate_point_group": "Cs", "shells": [{"nucleus": "¹⁹F", "count": 1, "role": "the defect's own", "place_Å": "0.00 0.25 1.66", "from_the_nearest_atom_with_the_most_spin_Å": 1.91, "neighbours": "2 Si at 1.91 to 1.92 Å", "spin_on_each_atom": {"HSE06": 0.087, "DD-PBE0": 0.087, "r²SCAN": 0.086, "PBEsol": 0.085}, "spin_in_its_sphere_in_HSE06": {"s": 0.005, "p": 0.06}, "isotropic_a_MHz": {"HSE06": 468, "DD-PBE0": 485, "r²SCAN": 485, "PBEsol": 394}, "core's_part_of_a_in_HSE06_MHz": -93.4, "axial_b_MHz": {"HSE06": 145, "DD-PBE0": 146, "r²SCAN": 145, "PBEsol": 136}, "principal_values_in_HSE06_MHz": [757, 323, 323], "axis_of_b_in_HSE06": "0.00 0.35 0.94"}, {"nucleus": "¹⁹F", "count": 1, "role": "the defect's own", "place_Å": "-0.01 1.36 -0.27", "from_the_nearest_atom_with_the_most_spin_Å": 1.89, "neighbours": "2 Si at 1.89 to 1.92 Å", "spin_on_each_atom": {"HSE06": 0.091, "DD-PBE0": 0.091, "r²SCAN": 0.09, "PBEsol": 0.089}, "spin_in_its_sphere_in_HSE06": {"s": 0.004, "p": 0.065}, "isotropic_a_MHz": {"HSE06": 447, "DD-PBE0": 466, "r²SCAN": 467, "PBEsol": 368}, "core's_part_of_a_in_HSE06_MHz": -101, "axial_b_MHz": {"HSE06": 155, "DD-PBE0": 156, "r²SCAN": 154, "PBEsol": 145}, "principal_values_in_HSE06_MHz": [756, 294, 291], "axis_of_b_in_HSE06": "0.00 0.99 -0.16"}, {"nucleus": "²⁹Si", "count": 2, "role": "the one with the most spin in HSE06", "place_Å": "-1.29 0.08 0.26", "neighbours": "3 N at 1.77 to 1.80 Å and 2 F at 1.89 to 1.91 Å", "spin_on_each_atom": {"HSE06": 0.26, "DD-PBE0": 0.263, "r²SCAN": 0.259, "PBEsol": 0.242}, "spin_in_its_sphere_in_HSE06": {"s": 0.032, "p": 0.06, "d": 0.022}, "isotropic_a_MHz": {"HSE06": -289, "DD-PBE0": -290, "r²SCAN": -297, "PBEsol": -282}, "axial_b_MHz": {"HSE06": -24.3, "DD-PBE0": -24.6, "r²SCAN": -24.4, "PBEsol": -22.4}, "principal_values_in_HSE06_MHz": [-338, -265, -264], "axis_of_b_in_HSE06": "0.91 -0.38 -0.16"}, {"nucleus": "²⁹Si", "count": 2, "place_Å": "2.83 1.08 -2.15", "from_the_nearest_atom_with_the_most_spin_Å": 3.03, "neighbours": "1 O at 1.64 Å and 3 N at 1.72 to 1.73 Å", "spin_on_each_atom": {"HSE06": 0.01, "DD-PBE0": 0.009, "r²SCAN": 0.01, "PBEsol": 0.011}, "spin_in_its_sphere_in_HSE06": {"s": 0.003, "p": 0.004, "d": 0.001}, "isotropic_a_MHz": {"HSE06": -28.3, "DD-PBE0": -27.2, "r²SCAN": -30.7, "PBEsol": -33.7}, "axial_b_MHz": {"HSE06": -1.66, "DD-PBE0": -1.64, "r²SCAN": -1.75, "PBEsol": -1.74}, "principal_values_in_HSE06_MHz": [-31.6, -26.8, -26.5], "axis_of_b_in_HSE06": "0.27 0.94 -0.23"}, {"nucleus": "¹⁴N", "count": 2, "place_Å": "1.88 -1.46 1.04", "from_the_nearest_atom_with_the_most_spin_Å": 1.8, "neighbours": "3 Si at 1.71 to 1.80 Å", "spin_on_each_atom": {"HSE06": 0.052, "DD-PBE0": 0.052, "r²SCAN": 0.052, "PBEsol": 0.054}, "spin_in_its_sphere_in_HSE06": {"s": 0.006, "p": 0.025}, "isotropic_a_MHz": {"HSE06": 19.6, "DD-PBE0": 19.7, "r²SCAN": 21.0, "PBEsol": 19.2}, "core's_part_of_a_in_HSE06_MHz": -1.65, "axial_b_MHz": {"HSE06": 2.14, "DD-PBE0": 2.15, "r²SCAN": 2.24, "PBEsol": 2.13}, "principal_values_in_HSE06_MHz": [23.9, 17.5, 17.4], "axis_of_b_in_HSE06": "0.84 -0.24 0.49", "quadrupole_coupling_eQVzz/h_MHz": {"HSE06": -2.25, "DD-PBE0": -2.27, "r²SCAN": -2.14, "PBEsol": -2.09}, "η_in_HSE06": 0.13}, {"nucleus": "¹⁴N", "count": 2, "place_Å": "-1.84 -0.13 -1.41", "from_the_nearest_atom_with_the_most_spin_Å": 1.77, "neighbours": "3 Si at 1.72 to 1.77 Å", "spin_on_each_atom": {"HSE06": 0.041, "DD-PBE0": 0.04, "r²SCAN": 0.04, "PBEsol": 0.041}, "spin_in_its_sphere_in_HSE06": {"s": 0.006, "p": 0.018}, "isotropic_a_MHz": {"HSE06": 17.8, "DD-PBE0": 17.7, "r²SCAN": 18.9, "PBEsol": 17.7}, "core's_part_of_a_in_HSE06_MHz": -1.11, "axial_b_MHz": {"HSE06": 1.68, "DD-PBE0": 1.69, "r²SCAN": 1.71, "PBEsol": 1.62}, "principal_values_in_HSE06_MHz": [21.1, 16.2, 16.0], "axis_of_b_in_HSE06": "0.78 -0.03 0.63", "quadrupole_coupling_eQVzz/h_MHz": {"HSE06": -2.49, "DD-PBE0": -2.51, "r²SCAN": -2.4, "PBEsol": -2.3}, "η_in_HSE06": 0.23}, {"nucleus": "²⁹Si", "count": 2, "place_Å": "-1.28 -1.60 -2.16", "from_the_nearest_atom_with_the_most_spin_Å": 2.94, "neighbours": "3 N at 1.74 to 1.77 Å", "spin_on_each_atom": {"HSE06": 0.025, "DD-PBE0": 0.024, "r²SCAN": 0.024, "PBEsol": 0.03}, "spin_in_its_sphere_in_HSE06": {"s": 0.001, "p": 0.001, "d": 0.002}, "isotropic_a_MHz": {"HSE06": -11.4, "DD-PBE0": -11.3, "r²SCAN": -13.9, "PBEsol": -12.5}, "axial_b_MHz": {"HSE06": -0.87, "DD-PBE0": -0.85, "r²SCAN": -1.04, "PBEsol": -1.01}, "principal_values_in_HSE06_MHz": [-13.1, -11.1, -9.86], "axis_of_b_in_HSE06": "-0.68 -0.15 0.71"}, {"nucleus": "¹⁷O", "count": 2, "place_Å": "-4.41 0.77 -1.90", "from_the_nearest_atom_with_the_most_spin_Å": 3.86, "neighbours": "2 Si at 1.63 to 1.64 Å", "spin_on_each_atom": {"HSE06": 0.002, "DD-PBE0": 0.002, "r²SCAN": 0.002, "PBEsol": 0.002}, "spin_in_its_sphere_in_HSE06": {"p": 0.001}, "isotropic_a_MHz": {"HSE06": -4.54, "DD-PBE0": -4.27, "r²SCAN": -5.17, "PBEsol": -5.95}, "core's_part_of_a_in_HSE06_MHz": 0.06, "axial_b_MHz": {"HSE06": -0.26, "DD-PBE0": -0.26, "r²SCAN": -0.29, "PBEsol": -0.28}, "principal_values_in_HSE06_MHz": [-5.07, -4.29, -4.26], "axis_of_b_in_HSE06": "0.85 -0.51 0.16", "quadrupole_coupling_eQVzz/h_MHz": {"HSE06": -5.59, "DD-PBE0": -5.63, "r²SCAN": -5.34, "PBEsol": -5.27}, "η_in_HSE06": 0.07}], "agreement_between_methods": {"about": "Each is against HSE06. The overlap is 1 − Σ|s − s′|/Σ(|s| + |s′|) over all atoms, and is 1 where their spins are the same. The counts and the mean are over the shells above that have a principal value of 5 MHz or more in HSE06, and the mean is of the changes' sizes, in the principal value whose axis lies nearest to that of HSE06's largest.", "DD-PBE0": {"overlap_of_the_atoms'_spins": 0.99, "shells_with_the_same_sign_of_a": "8 of 8", "same_strongest_shell": false, "mean_change_in_the_largest_principal_value_percent": 2}, "r²SCAN": {"overlap_of_the_atoms'_spins": 0.99, "shells_with_the_same_sign_of_a": "8 of 8", "same_strongest_shell": false, "mean_change_in_the_largest_principal_value_percent": 8}, "PBEsol": {"overlap_of_the_atoms'_spins": 0.96, "shells_with_the_same_sign_of_a": "8 of 8", "same_strongest_shell": true, "mean_change_in_the_largest_principal_value_percent": 11}}, "host_crystal": {"space_group": "Cmc2_1", "primitive_cell_Å": ["0.0000 0.0000 4.8559", "4.4423 2.7505 0.0000", "-4.4423 2.7505 0.0000"], "supercell_matrix": [[-2, 2, 1], [-2, -2, -1], [0, -2, 1]], "nearest_image_Å": 13.5}, "run_times": ["a rough start in PBEsol or PBEsol+U, an HSE06 relaxation, and the couplings in HSE06 and then in the three other methods, in VASP (160 atoms): 3,549 s on 16 vCPUs (AMD EPYC)."]}